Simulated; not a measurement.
{"formula": "AgAuCl4", "space_group": "C2/c", "property": "electronic permittivity and Born charges", "method": {"name": "HSE06 perturbation theory, with the ions held, on the structure from r²SCAN+rVV10", "program": "dft", "known_error": "In our tests of HSE06 on 19 crystals without moments, the electronic permittivity was typically 2% from the measured one, and at worst 35% too low."}, "notes": ["The indices and the reflectance, at normal incidence, hold well below the gap and above the vibrations, and the polarisability is by Clausius and Mossotti's relation. A single permittivity is a mean over directions, and the single index and the reflectance follow from the mean electronic permittivity. The principal indices are listed lowest first, and the birefringence is their spread.", "Tensors have x along a and y in the plane of a and b, and a Born tensor is that of the atom at its site's listed position, with a row for each direction of the field. An element's sites are numbered in the structure's order.", "The structure's stability wasn't tested in HSE06.", "The values leave out spin–orbit coupling.", "The remaining notes are on the crystal's structure and ground state.", "r²SCAN+rVV10 puts Cu's and Ag's filled d levels too high, so such a compound's gap is typically 1 to 2 eV too narrow, and can close."], "caution": "Some of these results are doubtful; see the notes after them.", "structure": {"cell": {"a": 12.405, "b": 4.024, "c": 13.041, "beta": 117.84}, "sites": [["Ag", "4e", 0, 0.4836, 0.25], ["Au", "4a", 0, 0, 0], ["Cl", "8f", 0.1206, 0.016, 0.4087], ["Cl", "8f", 0.1404, 0.3197, 0.6502]], "relaxed_in": "r²SCAN+rVV10", "starting_structure": "a measured one from the Crystallography Open Database"}, "values": {"electronic_permittivity": 4.06, "refractive_index": 2.01, "principal_refractive_indices": [1.881, 1.966, 2.183], "birefringence": 0.303, "reflectance_below_the_gap": 0.113, "electronic_polarisability_Å3_per_formula_unit": 17.3, "electronic_permittivity_tensor": [[4.16, 0, -0.42], [0, 3.54, 0], [-0.42, 0, 4.48]], "born_charges_e": [{"site": "Ag", "mean": 1.35, "tensor": [[0.92, 0, -0.51], [0, 1.44, 0], [-0.33, 0, 1.68]]}, {"site": "Au", "mean": 1.51, "tensor": [[1.58, -0.31, -0.24], [-0.42, 1.21, -0.18], [-0.39, -0.59, 1.72]]}, {"site": "Cl1", "mean": -0.67, "tensor": [[-0.81, 0.05, 0.55], [-0.04, -0.51, 0.25], [0.58, 0.14, -0.69]]}, {"site": "Cl2", "mean": -0.76, "tensor": [[-0.44, -0.03, -0.18], [0.05, -0.82, -0.18], [-0.22, -0.3, -1.02]]}]}, "ground_state": {"method": "r²SCAN+rVV10", "program": "dft", "energy_above_hull_meV_per_atom": 0, "magnetic_order": "none"}, "notes_on_the_results": {"notes": ["Light that passes straight through the layers has indices of 1.881 and 2.180, which differ by 0.299.", "Where the gap without exact exchange is narrow or closed, as it is here, HSE06's electronic permittivity can be far off."]}, "run_times": {"this_property": ["HSE06 single point (12 atoms, 36 k-points): 24 s on 16 vCPUs (AMD EPYC).", "HSE06 DFPT permittivity and Born charges with their ground state (12 atoms, 36 k-points, further k-points of its own for the field's response): 2.8 min on 32 vCPUs (AMD EPYC).", "Together these used 97 vCPU-minutes."]}}